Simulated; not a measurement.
{"formula": "Tl2Au2P2Se6", "space_group": "C2/m", "property": "refractive index and optical absorption", "method": {"name": "r²SCAN+rVV10 by independent particles, moved to HSE06's gap, without excitons, local fields, phonons or spin–orbit coupling", "program": "dft", "known_error": "In our tests on 54 crystals with direct gaps over 1.2 eV, it missed the refractive index measured below the gap by 3% on average, while Abbe numbers were about a quarter too high, and absorption near the edge was often only half the measured."}, "notes": ["Local fields, which are strong in a molecule or a molecular ion, would lower the index most along its bonds, and can halve the birefringence. If p, d or f levels of Tl and Au form a band edge, spin–orbit coupling mixes them, which can brighten a weak or forbidden transition, though not one that parity forbids, and can shrink the spread between polarisations.", "The onsets share the error of HSE06's gap. In our tests on 150 semiconductors to which it gave 1 to 4 eV, HSE06 missed the measured gap by 0.3 eV on average, and was up to about 1 eV too narrow in ionic ones.", "Coordinates of k are in the reciprocal axes of the conventional cell.", "The remaining notes are on the crystal's structure and ground state.", "Without spin–orbit coupling, a narrow gap in r²SCAN+rVV10 of a compound of Sb, Te, Hg or Tl can be too wide as well as too narrow."], "caution": "Some of these results are doubtful; see the notes after them.", "values": {"refractive_index_at_long_wavelengths": 2.9, "electronic_permittivity": 8.39, "refractive_index_at_589_nm": 3.32, "refractive_index_at_589_nm_by_polarisation": {"at 17° from c": 3.22, "at 14° from a": 3.35, "along b": 3.38}, "birefringence_at_long_wavelengths": 0.043, "birefringence_at_589_nm": 0.167, "abbe_number": null, "onset_of_direct_absorption_at_1_per_μm_eV": 2.15, "onset_above_band_gap_eV": 0.54, "onset_of_direct_absorption_at_10_per_μm_eV": 2.67, "direct_absorption_at_589_nm_per_μm": 0.53, "efficiency_of_an_ideal_solar_cell_0.5_μm_thick_by_direct_absorption_percent": 14.9}, "structure": {"cell": {"a": 12.248, "b": 7.163, "c": 8.363, "beta": 121.6}, "sites": [["Tl", "4i", 0.2186, 0, 0.7731], ["Au", "4g", 0, 0.2673, 0], ["P", "4i", 0.4664, 0, 0.3463], ["Se", "4i", 0.2598, 0, 0.1826], ["Se", "8j", 0.0604, 0.2435, 0.3262]], "relaxed_in": "r²SCAN+rVV10", "starting_structure": "a measured one from the Crystallography Open Database"}, "ground_state": {"method": "r²SCAN+rVV10", "program": "dft", "energy_above_hull_meV_per_atom": 0, "magnetic_order": "none"}, "notes_on_the_results": {"notes": ["Every transition is moved up by 0.48 eV, which makes the least direct gap 1.69 eV, as in HSE06. The band gap in HSE06 is 1.61 eV, and without phonons nothing is absorbed between the two.", "The transition across r²SCAN+rVV10's least direct gap, at a point near k = (0.31, 0, −0.46), is weak: its Kane energy 2|p|²/m is 0.08 eV, as a mean over polarisations. The first transition at that point whose mean Kane energy is 1 eV or more lies 0.97 eV higher.", "Direct absorption that is under 1 per μm, but can still matter in a thick piece, begins at the least direct gap of 1.69 eV.", "Some polarisation reaches 1 per μm at 2.09 eV, and at 2.45 eV all of them do, a spread of 0.36 eV. The first polarisation lies along b and the last perpendicular to the ab plane, 90° apart.", "Up to 9 eV, the mean ε₂, smoothed, has a peak of 13 at 4.7 eV.", "Light of 589 nm lies above the direct gap, so the index there is the real part of a complex one, which we haven't tested and which can change fast with the wavelength. The mean index rises by 0.4663 from 656 to 486 nm, for an Abbe number of 5.0, which doesn't count, since the crystal absorbs at or near those wavelengths.", "Sunlight (AM1.5G) offers 25.3 mA/cm² above the band gap of 1.61 eV, of which a film 500 nm thick on a mirror, with no reflection at its front, absorbs 12.6 by direct transitions. With only the radiative loss of a perfect absorber with that gap, a film's efficiency would be 14.9%.", "Spin–orbit coupling, which is left out, narrows the band gap by 0.05 eV, but hardly changes the least direct one."]}, "run_times": {"this_property": ["HSE06 single point with band energies (12 atoms, 60 k-points, bands at 6 k-points): 77 s on 16 vCPUs (AMD EPYC).", "r²SCAN+rVV10 single point with independent-particle optics, 2 runs (12 atoms, 60 k-points): 41 s (1 k-point for the optics, 19 empty bands) and 12 min (57 empty bands) on 4 vCPUs (AMD EPYC).", "Together these used 69 vCPU-minutes."]}}